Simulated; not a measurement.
{"material": "amorphous BTbO₃ on GaAs", "family": "amorphous insulators on silicon, germanium and other cubic channels", "design": {"channel": "GaAs", "host": "B", "guest": "Tb", "share": 0.5, "nitrogen": 0}, "what": "one cell of amorphous BTbO₃", "formula": "Tb22B22O66", "method": "Quenched from the melt with the learned potential PET-MAD, which also gave the vibrations, and relaxed with its cell in r²SCAN (our DFT code). The gap with vibrations is from one snapshot, so its difference from the gap at rest is noisy. A gap is at Γ. It passes over one filled level for every 20 anions, and up to as many empty ones that are spread over fewer than ten atoms. The optical permittivity is from r²SCAN in VASP.", "check_against_measurements": {"summary": "This method failed its check, against internal photoemission from one group on 12 channels and photoemission from seven groups on silicon. Between channels, a change in the insulator's conduction edge over the channel's valence edge was 0.68 eV off (root mean square), where 0.5 was allowed and predicting no change gives 0.70. A change of insulator was 0.69 eV off for electrons, against 0.64, and 0.87 for holes, against 0.92. Without silica, both were about twice as far off as predicting no change. Against internal photoemission, the conduction edges of insulators other than silica lay 0.5 eV too low on silicon, on average, and 0.5 eV too high on germanium. Barriers for holes were 0.7 eV too high on average, and Al₂O₃'s and HfO₂'s on silicon 0.9 to 2.3 eV too high. Nine of the alloy channels weren't compared, SiGe among them. The channel's gap, which the barrier for electrons subtracts, is unchecked, as are the density, the permittivity and the bonds.", "properties": {}}, "known_limit": "Where our DFT code holds a lanthanide's 4f shell in the core, it uses pslibrary's PAW files with an added f projector. That projector was set by agreement with VASP, so a repeat in VASP isn't wholly independent.", "caveats": ["The learned potential treated Tb as Y. DFT has Tb with its 4f shell in the core, so the edges leave out any 4f levels.", "By our own rule, a cell is partly crystallised if its cations' strongest Bragg peak is over half a perfect crystal's. Glassy ones have 0.15 to 0.4 of it, and some lie between.", "The hybrid's gaps of these glasses can miss those of real films by about 2 eV either way. Silica's is 9.9 eV against a measured 8.9 (Afanas'ev and Stesmans, 2000)."], "quench_ps": 13.8, "partly_crystallised": false, "density_g_cm3": 5.632, "optical_permittivity_zz": 3.069, "gap_ev": {"r2scan": 4.711, "hse06": 5.789, "dielectric_dependent_pbe0": 7.23, "dielectric_dependent_pbe0_with_vibrations": 6.839}, "cations": {"B": {"anions_around": 3.045, "median_bond_angstrom": 1.379}, "Tb": {"anions_around": 6.955, "median_bond_angstrom": 2.341}}, "largest_force_left_ev_angstrom": 0.034, "structure_from_learned_potential": {"lattice_angstrom": [[11.221, 0.0, 0.0], [0.0, 11.221, 0.0], [0.0, 0.0, 11.221]], "sites_fractional": [["O", 0.0234, 0.0085, 0.7575], ["Tb", 0.8684, 0.1626, 0.7776], ["O", 0.6934, 0.4398, 0.259], ["O", 0.2455, 0.4016, 0.9628], ["O", 0.8968, 0.387, 0.3192], ["Tb", 0.3754, 0.1433, 0.7373], ["Tb", 0.6559, 0.9, 0.961], ["Tb", 0.9397, 0.669, 0.9833], ["B", 0.1268, 0.2097, 0.5257], ["O", 0.9617, 0.8216, 0.4511], ["B", 0.8225, 0.4272, 0.24], ["O", 0.8862, 0.7218, 0.1641], ["O", 0.8682, 0.5206, 0.8033], ["O", 0.9299, 0.6666, 0.5898], ["O", 0.8143, 0.87, 0.6756], ["O", 0.7524, 0.4683, 0.5326], ["B", 0.2781, 0.8343, 0.6729], ["O", 0.482, 0.3169, 0.7217], ["Tb", 0.2139, 0.5787, 0.8501], ["O", 0.3817, 0.12, 0.0145], ["B", 0.169, 0.6272, 0.3293], ["B", 0.408, 0.1501, 0.3224], ["B", 0.7715, 0.0615, 0.3295], ["O", 0.6777, 0.2583, 0.7942], ["O", 0.2079, 0.7736, 0.7539], ["O", 0.3975, 0.8521, 0.6882], ["O", 0.7798, 0.173, 0.3824], ["B", 0.5992, 0.2888, 0.7097], ["O", 0.3003, 0.2038, 0.3443], ["O", 0.56, 0.2275, 0.0333], ["Tb", 0.507, 0.5214, 0.6479], ["B", 0.9172, 0.0112, 0.0189], ["O", 0.9785, 0.906, 0.0402], ["O", 0.7173, 0.8483, 0.1477], ["O", 0.558, 0.0209, 0.0841], ["Tb", 0.5281, 0.6356, 0.9282], ["O", 0.2865, 0.5726, 0.3204], ["B", 0.2872, 0.0468, 0.038], ["O", 0.074, 0.2022, 0.8147], ["O", 0.0922, 0.3164, 0.4714], ["B", 0.7352, 0.9489, 0.633], ["O", 0.036, 0.4964, 0.9208], ["O", 0.7433, 0.0685, 0.6403], ["O", 0.7457, 0.7106, 0.9378], ["Tb", 0.9641, 0.4734, 0.5184], ["B", 0.5045, 0.1195, 0.0428], ["B", 0.7578, 0.3571, 0.5801], ["B", 0.0883, 0.0782, 0.126], ["O", 0.6424, 0.302, 0.5899], ["O", 0.4706, 0.5636, 0.4254], ["O", 0.1781, 0.1094, 0.0465], ["Tb", 0.9712, 0.1912, 0.3238], ["O", 0.1028, 0.0291, 0.2328], ["B", 0.4879, 0.883, 0.7681], ["Tb", 0.7381, 0.4044, 0.9092], ["O", 0.2219, 0.0427, 0.8118], ["O", 0.0853, 0.2976, 0.1913], ["O", 0.5002, 0.9953, 0.8111], ["Tb", 0.2085, 0.3754, 0.3085], ["O", 0.8241, 0.0245, 0.944], ["O", 0.0959, 0.5498, 0.3844], ["O", 0.2184, 0.8773, 0.575], ["O", 0.0643, 0.4938, 0.7113], ["Tb", 0.5439, 0.8861, 0.2395], ["B", 0.9884, 0.4979, 0.8049], ["O", 0.6647, 0.0065, 0.3367], ["O", 0.0756, 0.1085, 0.4753], ["O", 0.4164, 0.7317, 0.2938], ["O", 0.3572, 0.5674, 0.0248], ["O", 0.9746, 0.1107, 0.0764], ["Tb", 0.0196, 0.8402, 0.6468], ["O", 0.2197, 0.1915, 0.6007], ["B", 0.1115, 0.0909, 0.7883], ["Tb", 0.99, 0.8612, 0.2576], ["O", 0.4915, 0.7807, 0.0546], ["O", 0.9776, 0.7597, 0.8221], ["Tb", 0.6078, 0.1145, 0.4886], ["O", 0.1515, 0.7317, 0.2718], ["O", 0.8837, 0.2903, 0.9225], ["O", 0.8287, 0.4797, 0.1242], ["Tb", 0.2701, 0.0365, 0.469], ["Tb", 0.3075, 0.7397, 0.1207], ["O", 0.6908, 0.6425, 0.1906], ["O", 0.4317, 0.0896, 0.5662], ["B", 0.6255, 0.7951, 0.519], ["O", 0.8607, 0.3097, 0.6182], ["Tb", 0.7704, 0.6846, 0.7413], ["O", 0.6189, 0.7846, 0.4003], ["O", 0.633, 0.9083, 0.5702], ["O", 0.4103, 0.0265, 0.3188], ["O", 0.6339, 0.5313, 0.7876], ["O", 0.3925, 0.5843, 0.7756], ["B", 0.3164, 0.4511, 0.0461], ["B", 0.914, 0.7117, 0.4746], ["Tb", 0.6734, 0.5958, 0.3973], ["B", 0.7667, 0.7406, 0.1624], ["O", 0.3474, 0.3969, 0.1529], ["B", 0.704, 0.5245, 0.1441], ["O", 0.5109, 0.2165, 0.3224], ["Tb", 0.1286, 0.88, 0.9079], ["O", 0.5684, 0.797, 0.8058], ["O", 0.279, 0.9269, 0.0469], ["O", 0.6344, 0.6897, 0.5838], ["Tb", 0.0659, 0.2999, 0.9921], ["B", 0.3972, 0.6272, 0.3511], ["O", 0.6206, 0.4889, 0.0567], ["O", 0.8736, 0.0158, 0.2835], ["Tb", 0.5312, 0.3411, 0.1769], ["O", 0.8599, 0.6399, 0.396], ["O", 0.154, 0.7075, 0.995]]}, "structure_after_r2scan": {"lattice_angstrom": [[11.182, -0.137, -0.267], [-0.137, 11.367, 0.264], [-0.267, 0.264, 11.126]], "sites_fractional": [["O", 0.0217, 0.0084, 0.759], ["Tb", 0.8686, 0.163, 0.775], ["O", 0.6959, 0.44, 0.2609], ["O", 0.2521, 0.4034, 0.9599], ["O", 0.9029, 0.3926, 0.3252], ["Tb", 0.3797, 0.1388, 0.7361], ["Tb", 0.6597, 0.9012, 0.9567], ["Tb", 0.939, 0.6543, 0.9938], ["B", 0.1297, 0.2086, 0.5286], ["O", 0.9472, 0.8203, 0.4513], ["B", 0.8245, 0.4324, 0.2445], ["O", 0.8859, 0.7193, 0.1661], ["O", 0.8606, 0.5183, 0.8197], ["O", 0.9246, 0.6642, 0.596], ["O", 0.811, 0.866, 0.6748], ["O", 0.7515, 0.4651, 0.5365], ["B", 0.2703, 0.8354, 0.6732], ["O", 0.483, 0.318, 0.7013], ["Tb", 0.2069, 0.5846, 0.852], ["O", 0.3928, 0.1213, 0.0064], ["B", 0.1675, 0.6351, 0.3299], ["B", 0.4035, 0.1514, 0.3195], ["B", 0.7712, 0.0685, 0.3226], ["O", 0.6747, 0.2522, 0.7825], ["O", 0.2026, 0.7785, 0.7597], ["O", 0.391, 0.8522, 0.6869], ["O", 0.7787, 0.1777, 0.3721], ["B", 0.5982, 0.2848, 0.691], ["O", 0.2993, 0.2058, 0.3422], ["O", 0.5723, 0.2346, 0.0232], ["Tb", 0.4935, 0.5232, 0.6498], ["B", 0.9262, 0.0166, 0.0205], ["O", 0.9834, 0.9116, 0.0452], ["O", 0.7218, 0.847, 0.1503], ["O", 0.5739, 0.0271, 0.0754], ["Tb", 0.5275, 0.6373, 0.9301], ["O", 0.2823, 0.5834, 0.2952], ["B", 0.2966, 0.0499, 0.0411], ["O", 0.075, 0.1995, 0.8154], ["O", 0.0975, 0.3165, 0.4734], ["B", 0.7298, 0.9432, 0.6308], ["O", 0.0371, 0.493, 0.9333], ["O", 0.7363, 0.0606, 0.642], ["O", 0.7432, 0.7108, 0.9445], ["Tb", 0.9655, 0.4735, 0.522], ["B", 0.5177, 0.1241, 0.0335], ["B", 0.7576, 0.3497, 0.5722], ["B", 0.1035, 0.08, 0.1372], ["O", 0.6428, 0.2901, 0.5735], ["O", 0.4597, 0.5576, 0.4253], ["O", 0.1972, 0.1166, 0.066], ["Tb", 0.9718, 0.1983, 0.3238], ["O", 0.111, 0.0297, 0.2474], ["B", 0.4874, 0.8798, 0.7645], ["Tb", 0.7246, 0.3873, 0.9118], ["O", 0.2219, 0.0447, 0.8206], ["O", 0.0873, 0.3073, 0.1927], ["O", 0.5032, 0.9882, 0.8107], ["Tb", 0.2145, 0.382, 0.3136], ["O", 0.8298, 0.0305, 0.9442], ["O", 0.1102, 0.5553, 0.4001], ["O", 0.2067, 0.876, 0.572], ["O", 0.0511, 0.4893, 0.7229], ["Tb", 0.5472, 0.8898, 0.2334], ["B", 0.9798, 0.4935, 0.8179], ["O", 0.6655, 0.0093, 0.331], ["O", 0.0724, 0.11, 0.4807], ["O", 0.4203, 0.7385, 0.3028], ["O", 0.3547, 0.573, 0.0264], ["O", 0.9908, 0.112, 0.0766], ["Tb", 0.0113, 0.8426, 0.6478], ["O", 0.2262, 0.1883, 0.6036], ["B", 0.1112, 0.0908, 0.7914], ["Tb", 0.9805, 0.8662, 0.2591], ["O", 0.4923, 0.7843, 0.0519], ["O", 0.9729, 0.754, 0.8273], ["Tb", 0.6031, 0.1072, 0.4819], ["O", 0.1452, 0.7415, 0.2779], ["O", 0.885, 0.2905, 0.9188], ["O", 0.8281, 0.4854, 0.1265], ["Tb", 0.2631, 0.0354, 0.462], ["Tb", 0.3091, 0.7392, 0.1231], ["O", 0.6871, 0.64, 0.1849], ["O", 0.4297, 0.0835, 0.5654], ["B", 0.6301, 0.7901, 0.5115], ["O", 0.8624, 0.3023, 0.6103], ["Tb", 0.767, 0.6813, 0.7475], ["O", 0.6391, 0.7821, 0.3924], ["O", 0.6289, 0.9013, 0.5611], ["O", 0.4061, 0.0301, 0.316], ["O", 0.6265, 0.5294, 0.7925], ["O", 0.3843, 0.5868, 0.7754], ["B", 0.3187, 0.4554, 0.0473], ["B", 0.9083, 0.7072, 0.4775], ["Tb", 0.6691, 0.5908, 0.397], ["B", 0.7661, 0.7377, 0.1593], ["O", 0.3526, 0.4, 0.1568], ["B", 0.7027, 0.525, 0.1425], ["O", 0.5094, 0.216, 0.3208], ["Tb", 0.1234, 0.8786, 0.9122], ["O", 0.57, 0.7952, 0.8001], ["O", 0.2836, 0.9311, 0.0514], ["O", 0.6293, 0.685, 0.5803], ["Tb", 0.073, 0.2981, 0.9906], ["B", 0.3937, 0.6291, 0.3473], ["O", 0.6189, 0.4869, 0.0537], ["O", 0.8723, 0.0267, 0.2777], ["Tb", 0.534, 0.3373, 0.172], ["O", 0.862, 0.6307, 0.3977], ["O", 0.1495, 0.7045, 0.0025]]}, "run_times": ["r²SCAN and HSE06 on the channel's crystal in our DFT code (8 atoms): 46 s on 16 vCPUs (Intel Xeon).", "melt, quench and vibrations of the glass with PET-MAD, 6 runs (110 atoms): 1,417 to 1,731 s each on 4 vCPUs (Intel Xeon).", "r²SCAN relaxation of the glass in our DFT code, 6 runs (110 atoms): 133 to 554 s each on 16 vCPUs (AMD EPYC, Intel Xeon).", "levels of the glass in our DFT code, once with HSE06 and twice with dielectric-dependent PBE0, 6 runs (110 atoms): 217 to 412 s each on 16 vCPUs (AMD EPYC).", "melt and quench of the insulator on the channel with PET-MAD, 10 runs (240 atoms): 623 to 1,440 s each on 16 vCPUs (AMD EPYC, Intel Xeon).", "r²SCAN relaxation of the stack in our DFT code, 10 runs (240 atoms): 239 to 449 s each on 16 vCPUs (AMD EPYC)."]}